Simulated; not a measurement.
{"formula": "GdMgAg2", "space_group": "Fm-3m", "property": "Mössbauer parameters", "of": {"nucleus": "155Gd"}, "method": {"name": "r²SCAN", "program": "dft", "known_error": "In our tests its isomer shifts missed 17 measured ones by 0.02 mm/s on average, of a range of 0.7."}, "notes": ["The parameters are for atoms at rest. Velocities are for the γ ray of 86.5 keV. The coupling is eQVzz, for the ground level's tabulated quadrupole moment Q of +1270 mb (Stone, IAEA, INDC(NDS)-0833, 2021).", "The isomer shift is against a source in SmPd₃, from the density at the nucleus by a straight line that is fitted to the measured shifts of 17 sites. Thirteen of those sites are in closely related silicides, and none is in an oxide. In our tests on three metals, Vzz was 0.4 to 1.6 times the measured one.", "Spin–orbit coupling is left out, which can move the gradients at and beside Gd. In our tests it moved some heavy elements' by next to nothing, and Bi's in Bi₂Se₃ by over half.", "The gradients are those of the magnetic state, whose order, uneven filling of the orbitals or slight distortion can give a site a gradient or an asymmetry that the structure's symmetry forbids.", "The remaining notes are on the crystal's structure and ground state.", "r²SCAN can choose the wrong magnetic order in a metal."], "caution": "The crystal's structure or ground state is in some doubt; see the notes after the results.", "structure": {"cell": {"a": 7.011}, "sites": [["Gd", "4a", 0, 0, 0], ["Mg", "4b", 0.5, 0.5, 0.5], ["Ag", "8c", 0.25, 0.25, 0.25]], "relaxed_in": "r²SCAN", "starting_structure": "a calculated one from the Materials Project"}, "values": {"sites": {"Gd": {"isomer_shift_mm_per_s": 0.37, "quadrupole_coupling_mm_per_s": -0.44, "Vzz_1e21_V_per_m2": -0.99, "asymmetry": 0, "Vzz_axis": "along ⟨100⟩"}}}, "ground_state": {"method": "r²SCAN", "program": "dft", "energy_above_hull_meV_per_atom": 3, "magnetic_order": "antiferromagnetic", "kind_of_order_is_decided_in_this_method": false}, "notes_on_the_results": {"notes": ["No hyperfine field is given, since in our tests at Eu and Gd its contact part was 3 to 8 times the whole measured field.", "The structure's symmetry would allow no gradient at Gd, but the magnetic order, or a distortion too slight to be shown, breaks that symmetry.", "The remaining notes are on the crystal's structure and ground state.", "The magnetic order is undecided, since the lowest states are too close to rank with confidence.", "In its magnetic order, a distortion strains the crystal by up to 0.8%, which is averaged out in the structure that is given."]}, "run_times": {"this_property": ["r²SCAN single point with electric field gradients, 2 runs (8 atoms, spin-polarised): 26 s (1,134 k-points) and 41 s (2,304 k-points) on 16 vCPUs (Intel Xeon)."]}}